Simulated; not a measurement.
{"formula": "PbSeO3", "space_group": "P2_1/m", "property": "Seebeck coefficient against doping and temperature", "of": {"carriers": "holes"}, "method": {"name": "Boltzmann equation at a constant relaxation time, on r²SCAN's bands with spin–orbit coupling", "program": "The DFT code and BoltzTraP2 26.3.1", "known_error": "In our only tests with gaps over 1 eV in r²SCAN, on three oxides and TiCoSb, whose gaps reach 2.2 eV, it fell short of all 14 measured coefficients, typically by a third."}, "notes": ["BoltzTraP2 interpolated the bands from 244 k-points that symmetry leaves distinct, and misses further points near the edges by about 1 meV.", "Each mass is that of one parabolic band with as many holes and the same conductivity or Seebeck coefficient.", "The values without an axis are for grains of all orientations side by side. In so low a symmetry the axes are the conductivity's principal ones, which are found anew at each doping and temperature.", "While one sign of carrier conducts, the coefficient depends on how the relaxation time changes with energy, and not on its length. The second set of values has scattering in proportion to the density of states, which in doped crystals missed measurements by more, nearly always falling short, and sometimes had the wrong sign.", "The highest power factor is sought among the dopings of 10¹⁷ to 10²¹ per cm³ that give the coefficient the carriers' own sign, and leave the Fermi level within 0.5 eV of the gap.", "Doping only moves the Fermi level in the static crystal's bands, which is crude at 10²¹ per cm³. Phonon drag and polarons are left out, and whether the crystal can be so doped or so heated isn't calculated.", "The remaining notes are on the crystal's structure and ground state.", "The gap in r²SCAN is typically 20 to 30% too narrow, by our tests.", "With spin–orbit coupling a gap in r²SCAN is usually too narrow, so it needn't be nearer the real one than the gap without."], "structure": {"cell": {"a": 4.568, "b": 5.537, "c": 6.593, "beta": 106.62}, "sites": [["Pb", "2e", 0.1304, 0.25, 0.3019], ["Se", "2e", 0.4096, 0.25, 0.8393], ["O", "2e", 0.7917, 0.25, 0.8798], ["O", "4f", 0.2941, 0.0148, 0.6657]], "relaxed_in": "r²SCAN", "starting_structure": "a measured one from the Crystallography Open Database"}, "values": {"net_doping_per_cm3": [1e+18, 1e+19, 1e+20, 1e+21], "seebeck_coefficient_microvolt_per_K": {"300 K": [607, 409, 215, 62], "600 K": [687, 488, 292, 113], "900 K": [733, 535, 337, 150]}, "seebeck_coefficient_with_scattering_by_density_of_states_microvolt_per_K": {"300 K": [574, 376, 185, 40], "600 K": [649, 451, 255, 78], "900 K": [690, 492, 295, 106]}, "seebeck_coefficient_by_axis_microvolt_per_K": {"best conducting": {"300 K": [602, 404, 210, 58], "600 K": [679, 480, 284, 106], "900 K": [723, 524, 327, 140]}, "second": {"300 K": [610, 412, 218, 64], "600 K": [690, 492, 296, 117], "900 K": [738, 539, 342, 154]}, "third": {"300 K": [636, 438, 241, 76], "600 K": [714, 516, 318, 132], "900 K": [763, 564, 367, 177]}}, "conductivity_over_relaxation_time_1e18_per_ohm_m_s": {"300 K": [0.016, 0.16, 1.6, 15], "600 K": [0.015, 0.15, 1.5, 15], "900 K": [0.015, 0.15, 1.4, 14]}, "conductivity_over_relaxation_time_by_axis_1e18_per_ohm_m_s": {"best conducting": {"300 K": [0.028, 0.28, 2.8, 24], "600 K": [0.026, 0.26, 2.5, 23], "900 K": [0.023, 0.23, 2.3, 21]}, "second": {"300 K": [0.016, 0.16, 1.6, 15], "600 K": [0.016, 0.16, 1.6, 15], "900 K": [0.015, 0.15, 1.5, 14]}, "third": {"300 K": [0.0042, 0.042, 0.45, 5.9], "600 K": [0.0051, 0.052, 0.53, 5.9], "900 K": [0.0055, 0.055, 0.56, 5.9]}}, "fermi_level_below_the_valence_band_top_eV": {"300 K": [-0.12, -0.06, 0.01, 0.15], "600 K": [-0.29, -0.17, -0.05, 0.13], "900 K": [-0.48, -0.31, -0.12, 0.1]}, "conductivity_mass_in_electron_masses": {"300 K": [1.8, 1.8, 1.8, 1.8], "600 K": [1.8, 1.8, 1.8, 1.9], "900 K": [1.9, 1.9, 1.9, 2.1]}, "seebeck_mass_in_electron_masses": {"300 K": [2.4, 2.4, 2.4, 2.1], "600 K": [2.2, 2.2, 2.2, 2.1], "900 K": [2.1, 2.1, 2.1, 2.0]}, "highest_power_factor_over_relaxation_time_1e10_W_per_m_K2_s": {"300 K": 8.3, "600 K": 20, "900 K": 31}, "doping_at_that_power_factor_per_cm3": {"300 K": 3e+20, "600 K": 6e+20, "900 K": 9e+20}, "seebeck_coefficient_at_that_power_factor_microvolt_per_K": {"300 K": 144, "600 K": 153, "900 K": 162}, "gap_of_these_bands_eV": 3.15}, "ground_state": {"method": "r²SCAN", "program": "dft", "energy_above_hull_meV_per_atom": 0, "magnetic_order": "none"}, "notes_on_the_results": {"notes": ["The bands have a gap of 3.15 eV, against a gap of 3.45 eV without spin–orbit coupling.", "Within 0.3 eV of their top, the valence bands have maxima at the zone-boundary point k = (0.5, 0, 0) (one valley). Here k is in the reciprocal axes of the conventional cell. Valleys with a barrier of under 15 meV between them count as one."]}, "run_times": {"this_property": ["r²SCAN+SOC single point with band energies, 3 runs (10 atoms, 60 k-points): from 9 s (bands at 35 k-points) to 21 s (bands at 78 k-points) on 16 vCPUs, summing to 49 s.", "BoltzTraP2, band interpolation and Boltzmann transport (10 atoms, 7 bands, 244 irreducible k-points): 5 s on 4 vCPUs (AMD EPYC).", "BoltzTraP2, band interpolation and search for valleys (10 atoms, 7 bands, 244 irreducible k-points): 3 s on 4 vCPUs (AMD EPYC).", "Together these used 14 vCPU-minutes."]}}